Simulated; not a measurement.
{"formula": "Zr4RhAg", "space_group": "Cmmm", "property": "electric field gradients and quadrupole couplings", "method": {"name": "r²SCAN", "program": "dft", "known_error": "In our tests on 74 crystals, 83 quadrupole couplings of various elements lay typically 10% from the measured ones, and within 25% four times in five, though small ones can be far off."}, "notes": ["The gradients are for atoms at rest. Vzz is the tensor's principal value of largest size. A coupling is the size of eQVzz/h, for the isotope's tabulated quadrupole moment Q (Stone, IAEA, INDC(NDS)-0833, 2021). A site's number counts its element's sites in the structure's order."], "caution": "Some of these results are doubtful; see the notes after them.", "structure": {"cell": {"a": 4.71, "b": 10.906, "c": 4.714}, "sites": [["Zr", "4i", 0, 0.3433, 0], ["Zr", "4j", 0, 0.1568, 0.5], ["Rh", "2a", 0, 0, 0], ["Ag", "2c", 0.5, 0, 0.5]], "relaxed_in": "r²SCAN", "starting_structure": "a calculated one from the Open Quantum Materials Database"}, "values": {"sites": {"Zr1": {"Vzz_1e21_V_per_m2": 3.0, "asymmetry": 0.28, "Vzz_axis": "along b", "isotope": "91Zr", "quadrupole_coupling_size_MHz": 12.8, "highest_NQR_line_MHz": 3.77}, "Zr2": {"Vzz_1e21_V_per_m2": 2.12, "asymmetry": 0.6, "Vzz_axis": "along b", "isotope": "91Zr", "quadrupole_coupling_size_MHz": 9.02, "highest_NQR_line_MHz": 2.55}, "Rh": {"Vzz_1e21_V_per_m2": -2.03, "asymmetry": 0.41}, "Ag": {"Vzz_1e21_V_per_m2": -7.54, "asymmetry": 0.12}}}, "ground_state": {"method": "r²SCAN", "program": "dft", "energy_above_hull_meV_per_atom": 27, "magnetic_order": "none"}, "notes_on_the_results": {"notes": ["At Rh and Ag, a coarser mesh of k-points may change the gradient by up to a quarter, or by 0.04 × 10²¹ V/m² where it is small.", "The remaining notes are on the crystal's structure and ground state.", "The crystal lies 27 meV per atom above another structure of this formula, one from OQMD in space group P4/mmm."]}, "run_times": {"this_property": ["r²SCAN single point with electric field gradients (6 atoms, 3,360 k-points): 12 s on 16 vCPUs (AMD EPYC).", "r²SCAN single point with electric field gradients (6 atoms, 1,512 k-points): 23 s on 4 vCPUs (Intel Xeon).", "Together these used 4.7 vCPU-minutes."]}}